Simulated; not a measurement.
{"formula": "Li2FeBr4", "space_group": "Cmmm", "property": "phonon spectrum", "method": {"name": "harmonic phonons by finite displacements in r²SCAN+U", "program": "The DFT code for the forces and phonopy 4.13 for the interpolation, with our own scripts for the force constants and sums", "known_error": "In our tests of r²SCAN on magnetic insulators, mostly with a U, the highest optical frequency at Γ, without any longitudinal shift, was typically 1% from the measured one and at worst 35% (17 crystals), and the entropy, which lacks the spins' part, up to 22% too low (4)."}, "notes": ["The force constants are from frozen waves at 8 distinct wavevectors, on a superlattice that is at least 15 Å across.", "The LO–TO splitting is from Born charges and ε∞ found by perturbation theory with PBEsol+U, on the crystal as relaxed in PBEsol+U, with a U of 3.5 eV on Fe, so the longitudinal modes and the highest frequency are less sure than the rest.", "The optical frequencies at Γ are without the shift of the longitudinal modes.", "The sums over the modes are given whether or not the crystal survives to each temperature, and leave out anharmonicity, thermal expansion and the spins' part.", "An instability between the calculated wavevectors could be missed, as could a weak one to a uniform strain.", "The Debye temperature is that of a Debye spectrum with the same mean frequency, and can lie far from the usual one, which rests on the sound waves.", "The dispersion's lines are in the reciprocal axes of the conventional cell, and run from Γ up to the wave that doubles the primitive cell. A point with * is interpolated, which is least sure for the lowest branches, and can make a real mode imaginary. At ζ = 0 the longitudinal modes have their shift for that direction.", "Wavevectors q are in the reciprocal axes of the conventional cell. After ≡ comes the shortest equivalent one.", "The remaining notes are on the crystal's structure and ground state.", "In our tests on five chlorides and bromides, the gap in r²SCAN with a U was up to 1.5 eV too narrow.", "r²SCAN+U can choose the wrong magnetic order, or give one to a crystal that really has none."], "values": {"has_imaginary_modes": false, "highest_frequency_cm-1": 316, "optical_frequencies_at_gamma_cm-1": [70, 71, 77, 81, 86, 101, 112, 130, 146, 149, 149, 156, 160, 164, 174, 196, 279, 311], "highest_longitudinal_frequency_at_gamma_cm-1": 316, "frequencies_at_zone_boundary_cm-1": {"q = (1/2, 1/2, 0)": [31, 32, 58, 61, 66, 83, 88, 97, 105, 114, 116, 145, 149, 162, 162, 163, 164, 205, 248, 280, 302], "q = (1, 0, 0) ≡ (0, 1, 0)": [44, 45, 52, 62, 63, 83, 87, 98, 110, 114, 125, 141, 148, 149, 157, 169, 184, 200, 201, 258, 314], "q = (0, 0, 1/2)": [63, 77, 81, 92, 100, 101, 101, 103, 105, 109, 126, 141, 146, 160, 164, 175, 180, 189, 202, 240, 290], "q = (1/2, 1/2, 1/2)": [69, 74, 81, 87, 88, 99, 99, 101, 107, 119, 122, 145, 146, 161, 163, 164, 174, 225, 231, 240, 247], "q = (1, 0, 1/2)": [70, 72, 74, 74, 80, 87, 93, 95, 113, 121, 130, 147, 148, 160, 161, 162, 171, 173, 200, 279, 311]}, "dispersion_cm-1": {"(ζ, 0, 0)": {"ζ = 0": [0, 0, 0, 70, 71, 78, 81, 86, 101, 112, 130, 149, 149, 150, 156, 164, 174, 196, 255, 287, 311], "ζ = 1/4*": [17, 20, 29, 69, 70, 81, 82, 88, 103, 112, 126, 147, 147, 155, 157, 164, 170, 196, 258, 290, 301], "ζ = 1/2*": [31, 39, 46, 64, 67, 80, 90, 93, 109, 111, 119, 144, 145, 161, 162, 163, 166, 197, 261, 270, 299], "ζ = 3/4*": [40, 52, 52, 57, 63, 81, 89, 104, 104, 114, 118, 142, 147, 157, 158, 167, 178, 195, 228, 259, 309], "ζ = 1": [44, 45, 52, 62, 63, 83, 87, 98, 110, 114, 125, 141, 148, 149, 157, 169, 184, 200, 201, 258, 314]}, "(0, ζ, 0)": {"ζ = 0": [0, 0, 0, 70, 71, 77, 81, 86, 101, 112, 130, 146, 149, 149, 156, 160, 170, 174, 279, 285, 316], "ζ = 1/4*": [16, 16, 25, 65, 70, 81, 83, 86, 99, 119, 127, 146, 148, 150, 157, 163, 171, 174, 271, 284, 316], "ζ = 1/2*": [30, 30, 46, 59, 68, 82, 86, 92, 100, 121, 127, 146, 146, 149, 160, 169, 174, 177, 249, 278, 315], "ζ = 3/4*": [40, 40, 55, 58, 64, 82, 87, 98, 105, 115, 127, 143, 147, 148, 159, 171, 176, 190, 220, 266, 315], "ζ = 1": [44, 45, 52, 62, 63, 83, 87, 98, 110, 114, 125, 141, 148, 149, 157, 169, 184, 200, 201, 258, 314]}, "(0, 0, ζ)": {"ζ = 0": [0, 0, 0, 70, 71, 77, 81, 86, 101, 112, 130, 146, 149, 153, 160, 164, 174, 196, 258, 279, 311], "ζ = 1/8*": [17, 20, 37, 73, 78, 80, 91, 93, 100, 111, 127, 146, 147, 157, 161, 163, 173, 197, 264, 272, 292], "ζ = 1/4*": [37, 41, 70, 81, 84, 89, 100, 105, 110, 110, 121, 145, 146, 153, 162, 173, 175, 197, 247, 256, 275], "ζ = 3/8*": [55, 62, 88, 89, 91, 92, 103, 107, 111, 112, 123, 142, 145, 157, 161, 174, 185, 192, 209, 244, 286], "ζ = 1/2": [63, 77, 81, 92, 100, 101, 101, 103, 105, 109, 126, 141, 146, 160, 164, 175, 180, 189, 202, 240, 290]}}, "density_of_states": {"bin_width_cm-1": 20, "percent_of_modes": [0, 2, 6, 9, 17, 14, 3, 13, 16, 2, 3, 2, 4, 4, 2, 1]}, "mean_frequency_cm-1": 137, "mean_frequency_by_element_cm-1": {"Li": 206, "Fe": 145, "Br": 101}, "debye_temperature_of_the_mean_frequency_K": 263, "widest_gap_cm-1": 11, "branch_groups": [{"branches": 11, "range_cm-1": [0, 130], "kinetic_energy_percent": {"Br": 89}}, {"branches": 10, "range_cm-1": [141, 316], "kinetic_energy_percent": {"Li": 57, "Br": 23, "Fe": 20}}], "zero_point_energy_meV_per_atom": 25.5, "vibrational_free_energy_meV_per_atom": {"50 K": 25, "100 K": 19, "200 K": -4, "298 K": -39, "600 K": -190, "1000 K": -450}, "vibrational_entropy_J_per_K_mol_atoms": {"50 K": 5.4, "100 K": 15.1, "200 K": 29.5, "298 K": 38.8, "600 K": 55.8, "1000 K": 68.5}, "isochoric_heat_capacity_J_per_K_mol_atoms": {"50 K": 9.8, "100 K": 18.0, "200 K": 22.7, "298 K": 23.9, "600 K": 24.7, "1000 K": 24.8}, "isochoric_specific_heat_at_298_K_J_per_g_K": 0.429, "mean_on_site_force_constant_N_per_m": {"Li": 19, "Fe": 81, "Br": 54}, "rms_displacement_along_one_axis_at_298_K_Å": {"Li": 0.192, "Fe": 0.126, "Br": 0.128}, "rms_displacement_along_one_axis_at_0_K_Å": {"Li": 0.114, "Fe": 0.052, "Br": 0.05}, "rms_displacement_by_axis_at_298_K_Å": {"Li": {"a": 0.2, "b": 0.184, "c": 0.192}, "Fe": {"a": 0.135, "b": 0.126, "c": 0.116}, "Br": {"a": 0.132, "b": 0.126, "c": 0.126}}}, "structure": {"cell": {"a": 7.832, "b": 10.814, "c": 3.877}, "sites": [["Li", "4e", 0.25, 0.25, 0], ["Fe", "2c", 0.5, 0, 0.5], ["Br", "4g", 0.2649, 0, 0], ["Br", "4j", 0, 0.2579, 0.5]], "relaxed_in": "r²SCAN+U (U = 2.5 eV on Fe)", "starting_structure": "a calculated one from the Materials Project"}, "ground_state": {"method": "r²SCAN+U", "program": "dft", "energy_above_hull_meV_per_atom": 2, "magnetic_order": "antiferromagnetic"}, "notes_on_the_results": {"notes": ["The zone's boundary is listed only where a wave doubles the cell. The softest mode there has 78% of its kinetic energy on Br and 21% on Fe. Fe moves furthest.", "The forces are those of its calculated antiferromagnetic order at 0 K."]}, "run_times": {"this_property": ["r²SCAN+U single point (14 atoms, 64 k-points, spin-polarised): 31 s on 4 vCPUs (AMD EPYC).", "r²SCAN+U single point, 49 runs (spin-polarised): from 23 s (14 atoms, 64 k-points) to 3.4 min (56 atoms, 16 k-points) on 16 vCPUs (AMD EPYC), summing to 72 min.", "PBEsol+U single point, 5 runs (14 atoms, spin-polarised): from 7 s (16 k-points, light settings) to 19 s (120 k-points) on 4 vCPUs (AMD EPYC), summing to 55 s.", "PBEsol+U search for the lowest filling of the orbitals, 2 runs (14 atoms, 8 k-points, spin-polarised, light settings): 7 s to 1.7 min each on 4 vCPUs (AMD EPYC).", "PBEsol+U relaxation (14 atoms, 36 k-points, spin-polarised, 6 steps): 19 s on 4 vCPUs (AMD EPYC).", "PBEsol+U single point with band energies, 2 runs (14 atoms, 120 k-points, spin-polarised): 12 s (bands at 47 k-points) and 14 s (bands at 68 k-points) on 16 vCPUs (AMD EPYC).", "PBEsol+U DFPT permittivity and Born charges with their ground state (14 atoms, 48 k-points, further k-points of its own for the field's response, spin-polarised): 44 s on 16 vCPUs (AMD EPYC).", "phonopy, phonon spectrum and thermal properties from given force constants (7 atoms): 2 s on 4 vCPUs (AMD EPYC).", "phonopy, phonon density of states from given force constants (7 atoms): 1 s on 4 vCPUs (AMD EPYC).", "phonopy, phonon dispersion from given force constants (7 atoms): 1 s on 4 vCPUs (AMD EPYC).", "Together these used 20 vCPU-hours."]}}